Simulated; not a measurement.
{"formula": "C6H6N4S2", "space_group": "P2_1/c", "property": "electric field gradients and quadrupole couplings", "method": {"name": "r²SCAN+rVV10", "program": "dft", "known_error": "In our tests on 74 crystals, 83 quadrupole couplings of various elements lay typically 10% from the measured ones, and within 25% four times in five, though small ones can be far off."}, "notes": ["The gradients are for atoms at rest. Vzz is the tensor's principal value of largest size. A coupling is the size of eQVzz/h, for the isotope's tabulated quadrupole moment Q (Stone, IAEA, INDC(NDS)-0833, 2021). A site's number counts its element's sites in the structure's order.", "Our tests had no ²H, and no ¹⁴N in a molecule. Where water or a CH₃, NH₃ or NH₄ group turns, a measured coupling is an average, and can be far smaller.", "The remaining notes are on the crystal's structure and ground state.", "In a crystal of molecules, the gap in r²SCAN+rVV10 was typically 35 to 45% narrower than by G₀W₀ in our tests."], "caution": "Some of these results are doubtful; see the notes after them.", "values": {"sites": {"C1": {"Vzz_1e21_V_per_m2": -1.95, "asymmetry": 0.97}, "C2": {"Vzz_1e21_V_per_m2": -1.67, "asymmetry": 0.4}, "C3": {"Vzz_1e21_V_per_m2": -1.63, "asymmetry": 0.63}, "H1": {"Vzz_1e21_V_per_m2": 3.01, "asymmetry": 0.1, "isotope": "2H", "quadrupole_coupling_size_MHz": 0.208, "highest_NQR_line_MHz": 0.161}, "H2": {"Vzz_1e21_V_per_m2": 3.75, "asymmetry": 0.17, "isotope": "2H", "quadrupole_coupling_size_MHz": 0.259, "highest_NQR_line_MHz": 0.205}, "H3": {"Vzz_1e21_V_per_m2": 3.26, "asymmetry": 0.19, "isotope": "2H", "quadrupole_coupling_size_MHz": 0.225, "highest_NQR_line_MHz": 0.18}, "N1": {"Vzz_1e21_V_per_m2": -5.74, "asymmetry": 0.83, "Vzz_axis": "at 55° to its shortest bond (to C)", "isotope": "14N", "quadrupole_coupling_size_MHz": 2.84, "highest_NQR_line_MHz": 2.71}, "N2": {"Vzz_1e21_V_per_m2": -8.98, "asymmetry": 0.28, "Vzz_axis": "at 84° to the line to its nearest atom, an H", "isotope": "14N", "quadrupole_coupling_size_MHz": 4.44, "highest_NQR_line_MHz": 3.63}, "S": {"Vzz_1e21_V_per_m2": 17.2, "asymmetry": 0.78, "isotope": "33S", "quadrupole_coupling_size_MHz": 28.8, "highest_NQR_line_MHz": 15.8}}}, "structure": {"cell": {"a": 5.102, "b": 11.245, "c": 8.08, "beta": 126.35}, "sites": [["C", "4e", 0.0394, 0.0069, 0.2843], ["C", "4e", 0.0604, 0.5307, 0.0953], ["C", "4e", 0.3455, 0.6701, 0.3301], ["H", "4e", 0.2133, 0.5581, 0.808], ["H", "4e", 0.3247, 0.204, 0.6134], ["H", "4e", 0.47, 0.1922, 0.4659], ["N", "4e", 0.281, 0.6233, 0.1609], ["N", "4e", 0.4453, 0.2404, 0.5624], ["S", "4e", 0.1425, 0.6034, 0.4204]], "relaxed_in": "r²SCAN+rVV10", "starting_structure": "a measured one from the Crystallography Open Database"}, "ground_state": {"method": "r²SCAN+rVV10", "program": "dft", "energy_above_hull_meV_per_atom": 170, "magnetic_order": "none"}, "notes_on_the_results": {"notes": ["By Löwdin's projections, N1's p orbital along the axis of Vzz holds 1.54 electrons, and the two across it 1.22 each on average; N2's p orbital along the axis of Vzz holds 1.70 electrons, and the two across it 1.27 each on average. These counts move charge from anions to cations, so they compare only between sites with like neighbours, and to about 0.03 electron. In our tests such counts followed large changes of a gradient, but not always those of about 10%.", "Where the asymmetry is near 1, Vzz's sign and axis say little."]}, "run_times": {"this_property": ["r²SCAN+rVV10 single point with electric field gradients (36 atoms, 120 k-points): 27 s on 16 vCPUs (Intel Xeon).", "r²SCAN+rVV10 single point (36 atoms, 120 k-points): 17 s on 16 vCPUs (AMD EPYC).", "Together these used 12 vCPU-minutes."]}}